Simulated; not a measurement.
{"formula": "Mg3Si4O10(O2)", "space_group": "Cc", "property": "electric field gradients and quadrupole couplings", "method": {"name": "r²SCAN+rVV10", "program": "dft", "known_error": "In our tests on 74 crystals, 83 quadrupole couplings of various elements lay typically 10% from the measured ones, and within 25% four times in five, though small ones can be far off."}, "notes": ["The gradients are for atoms at rest. Vzz is the tensor's principal value of largest size. A coupling is the size of eQVzz/h, for the isotope's tabulated quadrupole moment Q (Stone, IAEA, INDC(NDS)-0833, 2021). A site's number counts its element's sites in the structure's order.", "The remaining notes are on the crystal's structure and ground state.", "The gap in r²SCAN+rVV10 is typically 20 to 30% too narrow, by our tests."], "caution": "Some of these results are doubtful; see the notes after them.", "structure": {"cell": {"a": 5.391, "b": 9.093, "c": 18.757, "beta": 96.66}, "sites": [["Mg", "4a", 0, 0.0072, 0], ["Mg", "4a", 0.0324, 0.3366, 0.4999], ["Mg", "4a", 0.0645, 0.3197, 0.9993], ["Si", "4a", 0.2662, 0.4951, 0.6488], ["Si", "4a", 0.2667, 0.1689, 0.1485], ["Si", "4a", 0.2973, 0.3421, 0.3508], ["Si", "4a", 0.2989, 0.3219, 0.8509], ["O", "4a", 0.029, 0.2681, 0.3228], ["O", "4a", 0.0308, 0.2465, 0.8239], ["O", "4a", 0.2314, 0.4937, 0.5611], ["O", "4a", 0.2348, 0.1715, 0.061], ["O", "4a", 0.2647, 0.3371, 0.1776], ["O", "4a", 0.2527, 0.1322, 0.5338], ["O", "4a", 0.3124, 0.0405, 0.4657], ["O", "4a", 0.2999, 0.4896, 0.8219], ["O", "4a", 0.3286, 0.3446, 0.4383], ["O", "4a", 0.3342, 0.3207, 0.9386], ["O", "4a", 0.5341, 0.4194, 0.6762], ["O", "4a", 0.5352, 0.0952, 0.1762]], "relaxed_in": "r²SCAN+rVV10", "starting_structure": "a calculated one from the Alexandria database"}, "values": {"sites": {"Mg1": {"Vzz_1e21_V_per_m2": 3.08, "asymmetry": 0.64, "Vzz_axis": "at 88° to its shortest bond (to O)", "isotope": "25Mg", "quadrupole_coupling_size_MHz": 14.8, "highest_NQR_line_MHz": 4.16}, "Mg2": {"Vzz_1e21_V_per_m2": 2.38, "asymmetry": 0.14, "Vzz_axis": "at 82° to its shortest bond (to O)", "isotope": "25Mg", "quadrupole_coupling_size_MHz": 11.5, "highest_NQR_line_MHz": 3.43}, "Mg3": {"Vzz_1e21_V_per_m2": 3.12, "asymmetry": 0.64, "Vzz_axis": "at 88° to its shortest bond (to O)", "isotope": "25Mg", "quadrupole_coupling_size_MHz": 15.0, "highest_NQR_line_MHz": 4.22}, "Si1": {"Vzz_1e21_V_per_m2": 0.79, "asymmetry": 0.14}, "Si2": {"Vzz_1e21_V_per_m2": -0.54, "asymmetry": 0.75}, "Si3": {"Vzz_1e21_V_per_m2": -0.55, "asymmetry": 0.96}, "Si4": {"Vzz_1e21_V_per_m2": 0.76, "asymmetry": 0.18}, "O1": {"Vzz_1e21_V_per_m2": 9.6, "asymmetry": 0.07, "isotope": "17O", "quadrupole_coupling_size_MHz": 5.94, "highest_NQR_line_MHz": 1.78}, "O2": {"Vzz_1e21_V_per_m2": 9.72, "asymmetry": 0.07, "isotope": "17O", "quadrupole_coupling_size_MHz": 6.02, "highest_NQR_line_MHz": 1.8}, "O3": {"Vzz_1e21_V_per_m2": 5.07, "asymmetry": 0.57, "isotope": "17O", "quadrupole_coupling_size_MHz": 3.14, "highest_NQR_line_MHz": 0.891}, "O4": {"Vzz_1e21_V_per_m2": 5.0, "asymmetry": 0.67, "isotope": "17O", "quadrupole_coupling_size_MHz": 3.1, "highest_NQR_line_MHz": 0.865}, "O5": {"Vzz_1e21_V_per_m2": 9.29, "asymmetry": 0.19, "isotope": "17O", "quadrupole_coupling_size_MHz": 5.75, "highest_NQR_line_MHz": 1.71}, "O6": {"Vzz_1e21_V_per_m2": 32.3, "asymmetry": 0.09, "isotope": "17O", "quadrupole_coupling_size_MHz": 20.0, "highest_NQR_line_MHz": 5.99}, "O7": {"Vzz_1e21_V_per_m2": 32.2, "asymmetry": 0.09, "isotope": "17O", "quadrupole_coupling_size_MHz": 20.0, "highest_NQR_line_MHz": 5.98}, "O8": {"Vzz_1e21_V_per_m2": 9.29, "asymmetry": 0.19, "isotope": "17O", "quadrupole_coupling_size_MHz": 5.75, "highest_NQR_line_MHz": 1.71}, "O9": {"Vzz_1e21_V_per_m2": 5.02, "asymmetry": 0.67, "isotope": "17O", "quadrupole_coupling_size_MHz": 3.1, "highest_NQR_line_MHz": 0.868}, "O10": {"Vzz_1e21_V_per_m2": 5.05, "asymmetry": 0.57, "isotope": "17O", "quadrupole_coupling_size_MHz": 3.12, "highest_NQR_line_MHz": 0.887}, "O11": {"Vzz_1e21_V_per_m2": 9.68, "asymmetry": 0.09, "isotope": "17O", "quadrupole_coupling_size_MHz": 5.99, "highest_NQR_line_MHz": 1.79}, "O12": {"Vzz_1e21_V_per_m2": 9.64, "asymmetry": 0.04, "isotope": "17O", "quadrupole_coupling_size_MHz": 5.97, "highest_NQR_line_MHz": 1.79}}}, "ground_state": {"method": "r²SCAN+rVV10", "program": "dft", "energy_above_hull_meV_per_atom": 118, "magnetic_order": "none"}, "notes_on_the_results": {"notes": ["Where the asymmetry is near 1, Vzz's sign and axis say little.", "The remaining notes are on the crystal's structure and ground state.", "Another structure of this formula, one from the Materials Project in space group P-1, lies 7 meV per atom below the crystal."]}, "run_times": {"this_property": ["r²SCAN+rVV10 single point with electric field gradients (38 atoms, 98 k-points): 27 s on 16 vCPUs (AMD EPYC)."]}}